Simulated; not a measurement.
{"series": "The residual resistivity of Ru (hcp) with V on sites of Ru", "what_changes": "their number", "about": "These values are gathered from the members' own records, and the series may have further members that aren't given here. A pair of members is compared in the methods that have both. The methods disagree on it if two put it in opposite orders, each by more than any stated margin, and it's otherwise too close to tell if one is within that margin. Signs are counted likewise. A percentage is null where the mean size is within the margin. Agreement between methods doesn't show that they're right.", "quantities": [{"quantity": "the residual resistivity, in µΩ·cm", "methods_and_checks": ["The Kubo–Greenwood formula on plane-wave DFT in VASP, with our own extrapolation from an added scattering rate η to none, in three random supercells of about 200 sites, with their atoms at rest after relaxations by a learned potential and then PBEsol. The cells' scatter leaves a value unsure by several per cent or more, in all the methods alike, so close members' order is unsure. We didn't calculate whether a crystal would hold so much disorder. We compared about 680 of our results with about 3 defects for each 100 sites, in PBEsol, with the dilute limit by another method and program, which they needn't match exactly. In hosts with ample carriers, about 530 defects with no spin gave a median of 0.99 times that limit, with four fifths between 0.78 and 1.22 times, and all between 0.3 and 2.5. Another 70 weak scatterers, whose limit is under 5 µΩ·cm, gave 0.8 to 2.3 times, and 34 that were run with spin 0.2 to 1.9. In semimetals and other hosts with few carriers, 46 gave 0.1 to 3.3 times. That leaves out the cases that we call unresolved and ten whose guests lay in another place, and no larger amount was compared. The functionals share these errors, so their spread is no bound on them. This method narrowly passed its lab check on crystals. r²SCAN (or PBEsol, for three with moments) was off by a factor of 1.32 on average, where our limit for passing is 1.35, against the measured residual resistivities of 21 crystals with 2 to 26% of vacancies or solutes. It gave 0.6 to 1.3 times the measured value, but 3.5 times for one nitride whose perfect crystal is unstable. It put in the right order all ten pairs that differ only in amount, and whose measured values differ by over 20%. None had interstitials or exchanged atoms, and none was of NiAl, TiN, Ru, Mo, Rh or Ir."], "members": [{"member": "3.1 for each 100 of all its sites", "r²SCAN": 6.7, "PBEsol": 6.4, "LDA": 6.3}, {"member": "12.0 for each 100 of all its sites", "r²SCAN": 28.3, "PBEsol": 27.6, "LDA": 27.6}], "agreement": {"margin": 2.0, "all methods": {"on_each_member's_sign": {"agree": 2, "disagree": 0}, "on_each_pair's_order": {"agree": 1, "disagree": 0}}, "PBEsol against r²SCAN": {"on_each_member's_sign": {"agree": 2, "disagree": 0}, "on_each_pair's_order": {"agree": 1, "disagree": 0}, "mean_difference": -0.5, "mean_absolute_difference_as_percent_of_the_mean_size": 2.9, "mean_absolute_difference_in_changes_between_members_as_percent_of_their_mean_size": 1.9}, "LDA against r²SCAN": {"on_each_member's_sign": {"agree": 2, "disagree": 0}, "on_each_pair's_order": {"agree": 1, "disagree": 0}, "mean_difference": -0.55, "mean_absolute_difference_as_percent_of_the_mean_size": 3.1, "mean_absolute_difference_in_changes_between_members_as_percent_of_their_mean_size": 1.4}}}]}